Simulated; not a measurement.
{"material": "TiSe on AlGaN₂(10-10)", "family": "contacts to nitride semiconductors", "design": {"semiconductor": "AlGaN2", "face": "(10-10)", "contact": "TiSe"}, "name": "TiSe on AlGaN₂(10-10)", "semiconductor": "AlGaN2", "semiconductor_face": "(10-10)", "contact": "TiSe", "contact_structure": "relaxed from COD 1538229", "contact_space_group": "Pnma", "spin": "none, so any magnetic order is left out", "terminating_element": null, "segregated_element": null, "method": "Periodic cells of alternating semiconductor and contact, each with two interfaces and its own orientation of the contact, which takes the strain. The learned potential PET-MAD chose each cell's endings and arrangement. Our DFT code then relaxed all but the semiconductor's middle in r²SCAN (PAW, 480 eV). A barrier joins r²SCAN's Fermi level to the bulk's HSE06 band edges through the electrostatic potential in that middle, with spin–orbit coupling in the valence edge. It is the named face's, and the interface energy is the mean of that face's and the opposite one's. The interface energy is against the bulk semiconductor and the strained contact, whose strain energy is the learned potential's, at the chemical potentials given, which are in the middle of any range that is left free, and against the pure element for any added atoms. That with no reservoir has each cell at the potentials that favour it least, of those that the two crystals allow with the difference between the two mixed elements held as given. A relaxation has settled once its forces are under 0.12 eV/Å and the next step promises under 0.03 eV, or once they are under 0.35 eV/Å and two steps have gained under 0.03 eV.", "check_against_measurements": {"summary": "This method failed its comparison with measurements on such contacts. Against published electron barriers of 13 contacts on GaN and AlN, it was 1.16 eV off (root mean square), though studies of n-type and p-type layers differ by more than that among themselves. Within one study, the difference between two contacts was 1.00 eV off, which is worse than the 0.42 eV of predicting none. AlGaN₂, BN, most compounds and interface energies are unchecked. That comparison came before the search was made to favour stoichiometric faces, and a rerun of most of its cases was still worse than predicting none. The calculated gaps of GaN and AlN are 3.15 and 5.61 eV, against a measured 3.43 (Liu et al., MRS Proceedings) and 6.02 (Physical Review B 82, 075208, 2010). So these values are this method's, and aren't known to be a real contact's.", "properties": {}}, "notes": ["this face is nonpolar, but the ordered crystal's two sides differ, so the barrier is one side's, and is rough, as the potential's slope in the semiconductor's middle is followed in a straight line to the face", "every interface is clean and at 0 K; the search lets the outer 3 to 4 Å of each crystal mix, which for a reactive metal can take up most or all of the contact, as that may be only 11 Å thick", "the search is short and can miss the lowest arrangement, and the barriers have no image lowering or band bending", "the k-mesh is shifted to leave out the zone's centre, so states at a band's very edge aren't sampled; a negative barrier means that the Fermi level lies in the band, and its size is rough", "VASP supplied the band edges' small steps from the k-mesh to the true extrema, and the spin–orbit shift", "the two mixed elements' chemical potentials differ as the energies of formation of AlN and GaN do, or as nearly as the contact allows", "in choosing the cells, any more or less N than a stoichiometric face has was priced at whichever end of the semiconductor's range of chemical potentials favours it least", "AlGaN₂ is an ordered crystal, which stands for the alloy with equal parts"], "caution": "Some of these results are doubtful; see the notes after them.", "electron_barrier_eV": 1.23, "hole_barrier_eV": 2.96, "hse06_band_gap_eV": 4.18, "interface_energy_J_per_m2": 0.68, "interface_energy_with_no_reservoir_J_per_m2": 1.23, "values_are": "means over the cells", "cells_without_a_result": 0, "barrier_standard_error_eV": 0.19, "barrier_standard_error_is": "from the 0.27 eV by which such a contact's cells usually scatter", "chemical_potentials_against_the_elements_eV": {"Al": -2.6, "Ga": -0.65, "N": -0.65, "Ti": -1.27, "Se": -1.27}, "cells": [{"contact_face": "(100)", "contact_strains_percent": [3.8, -5.1], "area_angstrom2": 64.1, "formula": "Al35Ga37N76Se30Ti32", "electron_barrier_eV": 1.19, "hole_barrier_eV": 2.99, "interface_energy_J_per_m2": 0.37, "rough_electron_barrier_at_the_opposite_face_eV": 1.39, "k_mesh": [4, 4, 1], "largest_force_eV_per_angstrom": 0.112, "relaxation_settled": true, "thickest_mixed_layer_angstrom": 1.1, "contact_atoms": 62, "contact_atoms_over_3.6_angstrom_from_the_semiconductors": 43, "structure_from_the_learned_potential": {"lattice_angstrom": [[3.145, 5.098, 0.0], [-9.436, 5.098, 0.0], [0.852, -1.032, 42.991]], "species": ["Ti", "Ti", "Ti", "Se", "Se", "Se", "Se", "Se", "Se", "Ti", "Ti", "Ti", "Ti", "Ga", "N", "Ga", "N", "Ga", "N", "N", "Ti", "Al", "N", "N", "Al", "Al", "Al", "N", "N", "N", "N", "N", "Ga", "N", "Ga", "Ga", "Ga", "Al", "N", "Al", "Al", "Al", "N", "N", "N", "N", "N", "N", "N", "Ga", "Ga", "Ga", "Ga", "Al", "N", "Al", "N", "Al", "N", "Al", "N", "Ga", "N", "Ga", "N", "Ga", "N", "Ga", "N", "Al", "N", "Al", "N", "Al", "N", "Al", "N", "Ga", "N", "Ga", "N", "Ga", "N", "Ga", "N", "Al", "N", "Al", "N", "Al", "N", "Al", "N", "Ga", "N", "Ga", "N", "Ga", "N", "Ga", "N", "Al", "N", "Al", "N", "Al", "N", "Al", "N", "Ga", "N", "Ga", "N", "Ga", "N", "Ga", "N", "Al", "N", "Al", "N", "Al", "N", "Al", "N", "Ga", "N", "Ga", "N", "Ga", "N", "Ga", "N", "Al", "Al", "Al", "Al", "N", "N", "N", "N", "N", "N", "N", "N", "Ga", "Ga", "Ga", "Ga", "Al", "Al", "Al", "Ti", "N", "N", "N", "N", "N", "N", "N", "N", "Ga", "Ti", "Ga", "Ti", "Se", "Se", "Se", "Se", "Se", "Se", "Ti", "Ti", "Ti", "Ti", "Ti", "Ti", "Se", "Se", "Se", "Se", "Se", "Se", "Ti", "Ti", "Ti", "Ti", "Ti", "Ti", "Se", "Se", "Se", "Se", "Se", "Se", "Ti", "Ti", "Ti", "Ti", "Ti", "Ti", "Se", "Se", "Se", "Se", "Se", "Se", "Ti", "Ti", "Ti"], "cartesian_positions_angstrom": [[1.98, 3.112, -17.598], [-1.333, 4.856, -17.585], [-4.487, 6.585, -17.558], [-5.655, 4.658, -16.298], [0.64, 1.286, -16.27], [0.66, 4.549, -16.011], [-2.494, 6.397, -15.93], [-2.537, 2.931, -16.009], [-5.671, 8.059, -15.815], [-1.565, 1.082, -14.296], [-1.401, 4.82, -14.23], [-7.925, 5.136, -14.235], [-4.656, 5.669, -14.194], [-3.06, 8.073, -13.317], [-3.134, 4.9, -13.241], [0.241, 2.749, -13.24], [-0.053, 5.852, -13.174], [-6.67, 7.756, -13.189], [-6.304, 5.697, -13.16], [-0.017, 0.552, -13.172], [-3.45, 2.832, -13.112], [0.007, 5.158, -11.349], [0.027, 3.262, -11.346], [-6.288, 8.314, -11.363], [-6.291, 10.201, -11.332], [-3.149, 5.018, -11.315], [-6.29, 5.13, -11.306], [-3.14, 8.347, -11.333], [-3.173, 3.117, -11.256], [-4.695, 5.682, -10.466], [-1.6, 5.648, -10.459], [1.584, 5.685, -10.447], [-4.712, 7.649, -10.474], [-7.87, 5.7, -10.444], [-1.514, 2.53, -10.434], [-7.86, 7.665, -10.411], [-1.649, 7.6, -10.389], [-4.716, 5.1, -8.614], [-4.722, 8.3, -8.65], [-7.865, 5.097, -8.613], [-1.574, 5.085, -8.608], [1.576, 5.105, -8.609], [-1.564, 3.198, -8.635], [-4.727, 3.204, -8.62], [1.576, 3.217, -8.615], [-0.004, 5.676, -7.728], [-6.29, 5.676, -7.729], [-3.146, 5.672, -7.725], [0.003, 0.58, -7.72], [-3.144, 2.541, -7.714], [-6.286, 7.641, -7.713], [-3.159, 7.641, -7.705], [0.006, 2.543, -7.701], [-3.145, 5.104, -5.892], [-3.145, 3.21, -5.913], [0.0, 5.108, -5.893], [-0.0, 3.215, -5.905], [-6.29, 5.107, -5.894], [-3.148, 8.31, -5.908], [0.001, 0.006, -5.892], [-6.29, 8.308, -5.91], [-4.718, 2.55, -4.994], [-1.573, 5.681, -4.994], [-1.573, 2.55, -4.994], [1.573, 5.681, -4.994], [-4.718, 7.647, -4.994], [-4.718, 5.681, -4.994], [1.573, 2.55, -4.994], [-7.864, 5.681, -4.994], [-1.573, 5.109, -3.178], [-1.573, 3.217, -3.178], [1.573, 5.109, -3.178], [1.573, 3.217, -3.178], [-4.718, 5.109, -3.178], [-4.718, 3.217, -3.178], [-7.864, 5.109, -3.178], [-4.718, 8.314, -3.178], [-3.145, 2.55, -2.27], [0.0, 5.681, -2.27], [0.0, 2.55, -2.27], [0.0, 0.584, -2.27], [-3.145, 7.647, -2.27], [-3.145, 5.681, -2.27], [-6.291, 7.647, -2.27], [-6.291, 5.681, -2.27], [0.0, 5.109, -0.454], [0.0, 3.217, -0.454], [0.0, 0.012, -0.454], [-6.291, 8.314, -0.454], [-3.145, 5.109, -0.454], [-3.145, 3.217, -0.454], [-6.291, 5.109, -0.454], [-3.145, 8.314, -0.454], [-1.573, 2.55, 0.454], [1.573, 5.681, 0.454], [1.573, 2.55, 0.454], [-7.864, 5.681, 0.454], [-4.718, 2.55, 0.454], [-1.573, 5.681, 0.454], [-4.718, 7.647, 0.454], [-4.718, 5.681, 0.454], [1.573, 5.109, 2.27], [1.573, 3.217, 2.27], [-7.864, 5.109, 2.27], [-4.718, 8.314, 2.27], [-1.573, 5.109, 2.27], [-1.573, 3.217, 2.27], [-4.718, 5.109, 2.27], [-4.718, 3.217, 2.27], [0.0, 2.55, 3.178], [0.0, 0.584, 3.178], [-6.291, 7.647, 3.178], [-6.291, 5.681, 3.178], [-3.145, 2.55, 3.178], [0.0, 5.681, 3.178], [-3.145, 7.647, 3.178], [-3.145, 5.681, 3.178], [0.0, 0.012, 4.994], [-6.291, 8.314, 4.994], [-6.291, 5.109, 4.994], [-3.145, 8.314, 4.994], [0.0, 5.109, 4.994], [0.0, 3.217, 4.994], [-3.145, 5.109, 4.994], [-3.145, 3.217, 4.994], [1.572, 2.556, 5.9], [-7.861, 5.689, 5.895], [-4.719, 7.648, 5.891], [-4.72, 5.686, 5.902], [-1.571, 2.551, 5.894], [1.571, 5.685, 5.896], [-4.718, 2.554, 5.893], [-1.574, 5.689, 5.893], [-7.853, 5.114, 7.678], [-1.574, 5.119, 7.681], [1.564, 5.123, 7.69], [-4.715, 5.113, 7.695], [-1.572, 3.223, 7.745], [-4.722, 3.222, 7.754], [-4.724, 8.316, 7.752], [1.58, 3.225, 7.764], [0.009, 0.61, 8.55], [-0.01, 5.688, 8.574], [-3.143, 5.691, 8.577], [-6.292, 5.674, 8.589], [-3.143, 2.543, 8.62], [-3.15, 7.642, 8.621], [-6.289, 7.622, 8.631], [-0.0, 2.579, 8.656], [-3.1, 5.199, 10.393], [-0.02, 5.165, 10.4], [-6.319, 5.187, 10.415], [-6.265, 10.234, 10.448], [-3.113, 3.296, 10.525], [-3.176, 8.352, 10.55], [-0.032, 3.282, 10.552], [-6.255, 8.248, 10.585], [1.568, 5.733, 11.103], [-4.705, 5.805, 11.103], [-1.558, 5.954, 11.105], [-7.855, 5.848, 11.199], [-1.564, 2.485, 11.365], [-4.688, 2.642, 11.421], [1.524, 2.613, 11.459], [-4.708, 7.553, 11.536], [-4.789, 3.58, 13.848], [-1.668, 2.011, 13.868], [-7.957, 5.259, 14.046], [1.476, 3.54, 13.901], [-4.776, 7.062, 14.11], [-1.663, 5.323, 14.2], [-0.613, 0.296, 15.417], [-3.615, 2.035, 15.5], [-6.689, 3.737, 15.527], [-3.802, 5.164, 15.541], [-6.958, 6.944, 15.531], [-0.571, 3.521, 15.52], [-2.621, 7.015, 17.092], [-5.783, 8.73, 17.064], [0.543, 5.315, 17.083], [-2.631, 3.607, 17.302], [-5.767, 5.339, 17.298], [0.491, 1.902, 17.262], [-0.681, 6.795, 18.778], [-3.844, 8.511, 18.766], [2.46, 5.099, 18.78], [-3.59, 5.505, 18.842], [-6.753, 7.227, 18.833], [-0.448, 3.8, 18.835], [-4.805, 3.607, 20.291], [-7.947, 5.313, 20.291], [-1.658, 1.909, 20.294], [-1.646, 5.296, 20.593], [-4.802, 7.002, 20.582], [1.491, 3.606, 20.6], [-3.6, 2.15, 22.055], [-6.738, 3.83, 22.045], [-0.434, 0.454, 22.052], [-3.828, 5.08, 22.116], [-6.991, 6.783, 22.122], [-0.697, 3.37, 22.122], [-2.63, 7.013, 23.576], [-5.784, 8.73, 23.561], [0.508, 5.315, 23.554], [-2.618, 3.619, 23.866], [-5.756, 5.308, 23.836], [0.53, 1.926, 23.878], [-0.615, 6.799, 25.33], [-3.883, 8.488, 25.338], [2.398, 5.184, 25.325]]}, "structure_relaxed_in_r2scan": {"lattice_angstrom": [[3.145, 5.098, 0.0], [-9.436, 5.098, 0.0], [0.895, -1.081, 42.952]], "species": ["Ti", "Ti", "Ti", "Se", "Se", "Se", "Se", "Se", "Se", "Ti", "Ti", "Ti", "Ti", "Ga", "N", "Ga", "N", "Ga", "N", "N", "Ti", "Al", "N", "N", "Al", "Al", "Al", "N", "N", "N", "N", "N", "Ga", "N", "Ga", "Ga", "Ga", "Al", "N", "Al", "Al", "Al", "N", "N", "N", "N", "N", "N", "N", "Ga", "Ga", "Ga", "Ga", "Al", "N", "Al", "N", "Al", "N", "Al", "N", "Ga", "N", "Ga", "N", "Ga", "N", "Ga", "N", "Al", "N", "Al", "N", "Al", "N", "Al", "N", "Ga", "N", "Ga", "N", "Ga", "N", "Ga", "N", "Al", "N", "Al", "N", "Al", "N", "Al", "N", "Ga", "N", "Ga", "N", "Ga", "N", "Ga", "N", "Al", "N", "Al", "N", "Al", "N", "Al", "N", "Ga", "N", "Ga", "N", "Ga", "N", "Ga", "N", "Al", "N", "Al", "N", "Al", "N", "Al", "N", "Ga", "N", "Ga", "N", "Ga", "N", "Ga", "N", "Al", "Al", "Al", "Al", "N", "N", "N", "N", "N", "N", "N", "N", "Ga", "Ga", "Ga", "Ga", "Al", "Al", "Al", "Ti", "N", "N", "N", "N", "N", "N", "N", "N", "Ga", "Ti", "Ga", "Ti", "Se", "Se", "Se", "Se", "Se", "Se", "Ti", "Ti", "Ti", "Ti", "Ti", "Ti", "Se", "Se", "Se", "Se", "Se", "Se", "Ti", "Ti", "Ti", "Ti", "Ti", "Ti", "Se", "Se", "Se", "Se", "Se", "Se", "Ti", "Ti", "Ti", "Ti", "Ti", "Ti", "Se", "Se", "Se", "Se", "Se", "Se", "Ti", "Ti", "Ti"], "cartesian_positions_angstrom": [[1.846, 3.171, -17.589], [-1.35, 4.851, -17.581], [-4.515, 6.597, -17.534], [-5.722, 4.676, -16.247], [0.568, 1.307, -16.225], [0.607, 4.598, -15.954], [-2.53, 6.366, -15.939], [-2.583, 2.945, -15.994], [-5.738, 8.091, -15.791], [-1.558, 1.138, -14.274], [-1.407, 4.847, -14.197], [-7.868, 5.14, -14.226], [-4.613, 5.655, -14.183], [-3.06, 8.073, -13.303], [-3.136, 4.892, -13.225], [0.269, 2.772, -13.246], [-0.053, 5.862, -13.141], [-6.649, 7.746, -13.187], [-6.262, 5.733, -13.14], [0.027, 0.574, -13.168], [-3.48, 2.812, -13.153], [0.007, 5.166, -11.345], [0.024, 3.272, -11.332], [-6.285, 8.326, -11.348], [-6.281, 10.215, -11.346], [-3.147, 5.007, -11.311], [-6.283, 5.137, -11.308], [-3.148, 8.36, -11.303], [-3.181, 3.117, -11.262], [-4.692, 5.69, -10.449], [-1.601, 5.654, -10.441], [1.592, 5.694, -10.438], [-4.713, 7.656, -10.472], [-7.864, 5.714, -10.433], [-1.528, 2.542, -10.453], [-7.861, 7.677, -10.42], [-1.642, 7.605, -10.398], [-4.715, 5.105, -8.621], [-4.721, 8.307, -8.632], [-7.864, 5.106, -8.623], [-1.574, 5.09, -8.615], [1.578, 5.114, -8.62], [-1.566, 3.202, -8.625], [-4.723, 3.209, -8.604], [1.579, 3.222, -8.605], [-0.002, 5.68, -7.721], [-6.288, 5.682, -7.721], [-3.145, 5.678, -7.715], [0.005, 0.587, -7.713], [-3.142, 2.544, -7.718], [-6.284, 7.646, -7.715], [-3.155, 7.645, -7.71], [0.005, 2.548, -7.71], [-3.146, 5.104, -5.898], [-3.144, 3.21, -5.902], [0.0, 5.108, -5.9], [-0.0, 3.214, -5.897], [-6.291, 5.108, -5.901], [-3.147, 8.31, -5.898], [0.001, 0.008, -5.899], [-6.29, 8.309, -5.899], [-4.718, 2.55, -4.994], [-1.573, 5.681, -4.994], [-1.573, 2.55, -4.994], [1.573, 5.681, -4.994], [-4.718, 7.647, -4.994], [-4.718, 5.681, -4.994], [1.573, 2.55, -4.994], [-7.864, 5.681, -4.994], [-1.573, 5.109, -3.178], [-1.573, 3.217, -3.178], [1.573, 5.109, -3.178], [1.573, 3.217, -3.178], [-4.718, 5.109, -3.178], [-4.718, 3.217, -3.178], [-7.864, 5.109, -3.178], [-4.718, 8.314, -3.178], [-3.145, 2.55, -2.27], [0.0, 5.681, -2.27], [0.0, 2.55, -2.27], [0.0, 0.584, -2.27], [-3.145, 7.647, -2.27], [-3.145, 5.681, -2.27], [-6.291, 7.647, -2.27], [-6.291, 5.681, -2.27], [0.0, 5.109, -0.454], [0.0, 3.217, -0.454], [0.0, 0.012, -0.454], [-6.291, 8.314, -0.454], [-3.145, 5.109, -0.454], [-3.145, 3.217, -0.454], [-6.291, 5.109, -0.454], [-3.145, 8.314, -0.454], [-1.573, 2.55, 0.454], [1.573, 5.681, 0.454], [1.573, 2.55, 0.454], [-7.864, 5.681, 0.454], [-4.718, 2.55, 0.454], [-1.573, 5.681, 0.454], [-4.718, 7.647, 0.454], [-4.718, 5.681, 0.454], [1.573, 5.109, 2.27], [1.573, 3.217, 2.27], [-7.864, 5.109, 2.27], [-4.718, 8.314, 2.27], [-1.573, 5.109, 2.27], [-1.573, 3.217, 2.27], [-4.718, 5.109, 2.27], [-4.718, 3.217, 2.27], [0.0, 2.55, 3.178], [0.0, 0.584, 3.178], [-6.291, 7.647, 3.178], [-6.291, 5.681, 3.178], [-3.145, 2.55, 3.178], [0.0, 5.681, 3.178], [-3.145, 7.647, 3.178], [-3.145, 5.681, 3.178], [0.0, 0.012, 4.994], [-6.291, 8.314, 4.994], [-6.291, 5.109, 4.994], [-3.145, 8.314, 4.994], [0.0, 5.109, 4.994], [0.0, 3.217, 4.994], [-3.145, 5.109, 4.994], [-3.145, 3.217, 4.994], [1.572, 2.558, 5.915], [-7.86, 5.692, 5.878], [-4.719, 7.649, 5.907], [-4.718, 5.689, 5.887], [-1.571, 2.552, 5.909], [1.571, 5.687, 5.882], [-4.717, 2.555, 5.907], [-1.574, 5.692, 5.879], [-7.854, 5.122, 7.678], [-1.572, 5.128, 7.684], [1.562, 5.128, 7.693], [-4.713, 5.124, 7.695], [-1.569, 3.228, 7.738], [-4.717, 3.23, 7.742], [-4.723, 8.322, 7.746], [1.577, 3.227, 7.76], [0.008, 0.618, 8.519], [-0.01, 5.708, 8.554], [-3.14, 5.711, 8.554], [-6.29, 5.69, 8.564], [-3.14, 2.559, 8.64], [-3.146, 7.658, 8.643], [-6.29, 7.636, 8.654], [-0.003, 2.581, 8.678], [-3.099, 5.221, 10.385], [-0.023, 5.185, 10.396], [-6.312, 5.202, 10.403], [-6.266, 10.254, 10.437], [-3.119, 3.322, 10.496], [-3.16, 8.372, 10.527], [-0.035, 3.302, 10.537], [-6.247, 8.279, 10.566], [1.574, 5.777, 11.05], [-4.702, 5.864, 11.056], [-1.56, 5.991, 11.075], [-7.858, 5.882, 11.133], [-1.569, 2.521, 11.414], [-4.68, 2.665, 11.431], [1.521, 2.64, 11.504], [-4.71, 7.582, 11.542], [-4.807, 3.541, 13.833], [-1.668, 1.992, 13.889], [-7.966, 5.245, 14.028], [1.466, 3.527, 13.9], [-4.811, 7.032, 14.068], [-1.676, 5.291, 14.222], [-0.597, 0.257, 15.444], [-3.629, 2.038, 15.507], [-6.724, 3.709, 15.513], [-3.862, 5.144, 15.536], [-6.957, 6.918, 15.527], [-0.573, 3.487, 15.533], [-2.641, 6.996, 17.076], [-5.793, 8.688, 17.056], [0.551, 5.294, 17.066], [-2.642, 3.587, 17.303], [-5.786, 5.319, 17.286], [0.51, 1.882, 17.266], [-0.712, 6.74, 18.755], [-3.883, 8.449, 18.778], [2.433, 5.053, 18.782], [-3.599, 5.514, 18.838], [-6.718, 7.219, 18.861], [-0.434, 3.799, 18.825], [-4.817, 3.578, 20.264], [-7.961, 5.284, 20.277], [-1.676, 1.89, 20.265], [-1.668, 5.276, 20.591], [-4.811, 6.975, 20.611], [1.468, 3.578, 20.6], [-3.59, 2.128, 22.03], [-6.712, 3.824, 22.028], [-0.442, 0.447, 22.023], [-3.862, 5.026, 22.114], [-7.016, 6.738, 22.112], [-0.722, 3.337, 22.103], [-2.639, 6.984, 23.563], [-5.789, 8.705, 23.533], [0.509, 5.294, 23.547], [-2.628, 3.59, 23.857], [-5.771, 5.292, 23.845], [0.517, 1.898, 23.843], [-0.664, 6.776, 25.315], [-3.893, 8.476, 25.312], [2.429, 5.121, 25.308]]}}, {"contact_face": "(100)", "contact_strains_percent": [0.8, -2.3], "area_angstrom2": 64.1, "formula": "Al36Ga38N76Se30Ti32", "electron_barrier_eV": 1.26, "hole_barrier_eV": 2.92, "interface_energy_J_per_m2": 0.98, "rough_electron_barrier_at_the_opposite_face_eV": 1.44, "k_mesh": [4, 4, 1], "largest_force_eV_per_angstrom": 0.103, "relaxation_settled": true, "thickest_mixed_layer_angstrom": 0.0, "contact_atoms": 62, "contact_atoms_over_3.6_angstrom_from_the_semiconductors": 42, "structure_from_the_learned_potential": {"lattice_angstrom": [[6.291, 0.0, 0.0], [0.0, 10.195, 0.0], [-1.593, 4.79, 43.288]], "species": ["Ti", "Ti", "Ti", "Se", "Se", "Se", "Se", "Se", "Se", "Ti", "Ti", "Ti", "Ti", "Ga", "N", "Ga", "N", "Ga", "Ti", "N", "N", "N", "Al", "N", "Al", "Al", "Al", "N", "N", "Ga", "N", "N", "N", "N", "Ga", "Ga", "Ga", "N", "Al", "Al", "Al", "Al", "N", "N", "N", "N", "N", "N", "N", "Ga", "Ga", "Ga", "Ga", "Al", "N", "Al", "N", "Al", "N", "Al", "N", "Ga", "N", "Ga", "N", "Ga", "N", "Ga", "N", "Al", "N", "Al", "N", "Al", "N", "Al", "N", "Ga", "N", "Ga", "N", "Ga", "N", "Ga", "N", "Al", "N", "Al", "N", "Al", "N", "Al", "N", "Ga", "N", "Ga", "N", "Ga", "N", "Ga", "N", "Al", "N", "Al", "N", "Al", "N", "Al", "N", "Ga", "N", "Ga", "N", "Ga", "N", "Ga", "N", "Al", "N", "Al", "N", "Al", "N", "Al", "N", "Ga", "N", "Ga", "N", "Ga", "N", "Ga", "N", "Al", "Al", "Al", "Al", "N", "N", "N", "N", "N", "N", "Ga", "N", "Ga", "N", "Ga", "Ga", "Al", "Al", "N", "Al", "N", "Al", "N", "N", "N", "Ga", "N", "N", "N", "Ga", "Ti", "Ga", "Ti", "Ti", "Se", "Se", "Se", "Se", "Se", "Se", "Ti", "Ti", "Ti", "Ti", "Ti", "Ti", "Se", "Se", "Se", "Se", "Se", "Se", "Ti", "Ti", "Ti", "Ti", "Ti", "Ti", "Se", "Se", "Se", "Se", "Se", "Se", "Ti", "Ti", "Ti", "Ti", "Ti", "Ti", "Se", "Se", "Se", "Se", "Se", "Se", "Ti", "Ti", "Ti"], "cartesian_positions_angstrom": [[4.857, 2.921, -17.701], [4.888, 9.61, -17.592], [4.883, 6.376, -17.568], [2.527, 9.685, -16.266], [2.492, 6.303, -16.231], [5.637, 1.26, -16.057], [5.615, 4.53, -15.991], [2.509, 2.888, -16.0], [5.682, 8.028, -15.756], [1.459, 4.91, -14.329], [1.562, 0.857, -14.307], [4.612, 5.881, -14.161], [4.716, 0.073, -14.109], [3.07, 8.009, -13.303], [3.129, 5.01, -13.245], [6.08, 2.69, -13.232], [6.294, 5.73, -13.169], [0.569, 7.714, -13.172], [3.272, 2.885, -13.164], [0.045, 0.452, -13.135], [3.154, 0.761, -13.14], [0.022, 8.28, -11.383], [6.283, 5.117, -11.339], [3.133, 8.37, -11.357], [0.022, 10.161, -11.306], [3.141, 0.065, -11.312], [3.138, 5.048, -11.314], [6.279, 3.233, -11.326], [3.14, 3.146, -11.287], [4.711, 7.652, -10.495], [4.697, 5.681, -10.476], [1.582, 5.677, -10.467], [4.739, 0.569, -10.434], [1.566, 0.579, -10.419], [1.599, 7.65, -10.42], [1.521, 2.52, -10.413], [4.757, 2.516, -10.397], [4.722, 8.292, -8.662], [4.714, 5.108, -8.619], [1.572, 5.1, -8.614], [4.722, 10.183, -8.603], [1.576, 10.194, -8.592], [1.566, 3.208, -8.627], [1.575, 8.303, -8.624], [4.716, 3.213, -8.621], [6.289, 5.677, -7.732], [3.144, 5.677, -7.727], [3.15, 0.577, -7.718], [6.29, 0.578, -7.714], [6.287, 7.639, -7.719], [3.155, 7.64, -7.716], [3.143, 2.542, -7.708], [6.288, 2.543, -7.697], [3.147, 0.007, -5.888], [3.147, 8.308, -5.912], [3.146, 5.106, -5.893], [3.144, 3.212, -5.909], [0.0, 0.005, -5.887], [-0.002, 8.306, -5.913], [0.0, 5.108, -5.893], [-0.0, 3.215, -5.904], [1.573, 7.647, -4.994], [1.573, 5.681, -4.994], [1.573, 2.55, -4.994], [1.573, 0.584, -4.994], [4.718, 7.647, -4.994], [4.718, 5.681, -4.994], [4.718, 2.55, -4.994], [4.718, 0.584, -4.994], [4.718, 0.012, -3.178], [4.718, 8.314, -3.178], [4.718, 5.109, -3.178], [4.718, 3.217, -3.178], [1.573, 0.012, -3.178], [1.573, 8.314, -3.178], [1.573, 5.109, -3.178], [1.573, 3.217, -3.178], [3.145, 7.647, -2.27], [3.145, 5.681, -2.27], [3.145, 2.55, -2.27], [3.145, 0.584, -2.27], [0.0, 7.647, -2.27], [0.0, 5.681, -2.27], [0.0, 2.55, -2.27], [0.0, 0.584, -2.27], [0.0, 0.012, -0.454], [0.0, 8.314, -0.454], [0.0, 5.109, -0.454], [0.0, 3.217, -0.454], [3.145, 0.012, -0.454], [3.145, 8.314, -0.454], [3.145, 5.109, -0.454], [3.145, 3.217, -0.454], [4.718, 7.647, 0.454], [4.718, 5.681, 0.454], [4.718, 2.55, 0.454], [4.718, 0.584, 0.454], [1.573, 7.647, 0.454], [1.573, 5.681, 0.454], [1.573, 2.55, 0.454], [1.573, 0.584, 0.454], [1.573, 0.012, 2.27], [1.573, 8.314, 2.27], [1.573, 5.109, 2.27], [1.573, 3.217, 2.27], [4.718, 0.012, 2.27], [4.718, 8.314, 2.27], [4.718, 5.109, 2.27], [4.718, 3.217, 2.27], [0.0, 7.647, 3.178], [0.0, 5.681, 3.178], [0.0, 2.55, 3.178], [0.0, 0.584, 3.178], [3.145, 7.647, 3.178], [3.145, 5.681, 3.178], [3.145, 2.55, 3.178], [3.145, 0.584, 3.178], [3.145, 0.012, 4.994], [3.145, 8.314, 4.994], [3.145, 5.109, 4.994], [3.145, 3.217, 4.994], [0.0, 0.012, 4.994], [0.0, 8.314, 4.994], [0.0, 5.109, 4.994], [0.0, 3.217, 4.994], [1.573, 7.651, 5.898], [1.575, 5.688, 5.906], [1.571, 2.551, 5.887], [1.566, 0.586, 5.907], [4.718, 7.647, 5.89], [4.712, 5.684, 5.907], [4.722, 2.554, 5.887], [4.724, 0.591, 5.899], [4.738, 10.206, 7.684], [1.559, 10.195, 7.698], [1.577, 5.119, 7.698], [4.702, 5.108, 7.702], [4.717, 8.315, 7.733], [1.571, 3.221, 7.732], [4.732, 3.215, 7.735], [1.575, 8.304, 7.755], [3.152, 0.589, 8.547], [6.276, 5.683, 8.584], [3.148, 2.55, 8.589], [6.289, 0.582, 8.647], [0.012, 2.518, 8.616], [3.14, 5.681, 8.653], [3.163, 7.628, 8.626], [6.274, 7.668, 8.65], [3.176, 10.192, 10.284], [0.04, 5.013, 10.305], [3.164, 3.245, 10.419], [3.082, 5.142, 10.484], [6.267, 8.423, 10.477], [6.284, 0.11, 10.502], [3.181, 8.307, 10.519], [0.042, 3.111, 10.526], [1.453, 5.745, 11.27], [1.539, 7.634, 11.246], [1.681, 0.531, 11.286], [4.598, 0.769, 11.305], [4.771, 5.377, 11.338], [1.64, 2.585, 11.516], [4.639, 2.698, 11.505], [4.74, 7.839, 11.601], [5.788, 5.889, 12.828], [2.87, 0.733, 12.851], [0.957, 7.739, 14.063], [0.93, 4.213, 14.152], [0.807, 0.906, 14.29], [4.081, 2.625, 14.324], [4.045, 9.365, 14.546], [4.058, 5.998, 14.614], [0.176, 6.017, 15.871], [0.128, 9.313, 15.872], [0.124, 2.63, 15.911], [2.671, 7.694, 15.923], [2.723, 0.93, 15.921], [2.705, 4.243, 15.897], [5.063, 7.682, 17.347], [5.063, 0.894, 17.327], [5.056, 4.296, 17.333], [1.925, 5.978, 17.727], [1.912, 9.394, 17.723], [1.928, 2.597, 17.731], [5.771, 5.986, 19.134], [5.768, 9.391, 19.13], [5.768, 2.591, 19.13], [3.324, 7.684, 19.184], [3.338, 0.888, 19.181], [3.332, 4.298, 19.185], [0.905, 7.691, 20.551], [0.91, 0.9, 20.537], [0.909, 4.284, 20.545], [4.051, 5.988, 21.012], [4.051, 9.391, 21.006], [4.054, 2.59, 21.005], [0.193, 5.974, 22.365], [0.189, 9.414, 22.363], [0.175, 2.587, 22.373], [2.626, 7.698, 22.42], [2.619, 0.901, 22.424], [2.624, 4.274, 22.426], [5.09, 7.695, 23.806], [5.054, 0.892, 23.846], [5.065, 4.291, 23.838], [1.923, 5.984, 24.214], [1.905, 9.406, 24.225], [1.89, 2.585, 24.236], [5.915, 6.035, 25.614], [5.878, 9.346, 25.634], [5.788, 2.59, 25.674]]}, "structure_relaxed_in_r2scan": {"lattice_angstrom": [[6.291, 0.0, 0.0], [0.0, 10.195, 0.0], [-1.685, 4.772, 43.264]], "species": ["Ti", "Ti", "Ti", "Se", "Se", "Se", "Se", "Se", "Se", "Ti", "Ti", "Ti", "Ti", "Ga", "N", "Ga", "N", "Ga", "Ti", "N", "N", "N", "Al", "N", "Al", "Al", "Al", "N", "N", "Ga", "N", "N", "N", "N", "Ga", "Ga", "Ga", "N", "Al", "Al", "Al", "Al", "N", "N", "N", "N", "N", "N", "N", "Ga", "Ga", "Ga", "Ga", "Al", "N", "Al", "N", "Al", "N", "Al", "N", "Ga", "N", "Ga", "N", "Ga", "N", "Ga", "N", "Al", "N", "Al", "N", "Al", "N", "Al", "N", "Ga", "N", "Ga", "N", "Ga", "N", "Ga", "N", "Al", "N", "Al", "N", "Al", "N", "Al", "N", "Ga", "N", "Ga", "N", "Ga", "N", "Ga", "N", "Al", "N", "Al", "N", "Al", "N", "Al", "N", "Ga", "N", "Ga", "N", "Ga", "N", "Ga", "N", "Al", "N", "Al", "N", "Al", "N", "Al", "N", "Ga", "N", "Ga", "N", "Ga", "N", "Ga", "N", "Al", "Al", "Al", "Al", "N", "N", "N", "N", "N", "N", "Ga", "N", "Ga", "N", "Ga", "Ga", "Al", "Al", "N", "Al", "N", "Al", "N", "N", "N", "Ga", "N", "N", "N", "Ga", "Ti", "Ga", "Ti", "Ti", "Se", "Se", "Se", "Se", "Se", "Se", "Ti", "Ti", "Ti", "Ti", "Ti", "Ti", "Se", "Se", "Se", "Se", "Se", "Se", "Ti", "Ti", "Ti", "Ti", "Ti", "Ti", "Se", "Se", "Se", "Se", "Se", "Se", "Ti", "Ti", "Ti", "Ti", "Ti", "Ti", "Se", "Se", "Se", "Se", "Se", "Se", "Ti", "Ti", "Ti"], "cartesian_positions_angstrom": [[5.046, 2.961, -17.693], [5.056, 9.682, -17.57], [5.06, 6.418, -17.564], [2.683, 9.736, -16.221], [2.668, 6.335, -16.235], [5.776, 1.33, -16.023], [5.772, 4.578, -15.989], [2.616, 2.929, -15.924], [5.811, 8.066, -15.691], [1.533, 5.051, -14.302], [1.562, 0.818, -14.263], [4.656, 5.867, -14.159], [4.669, 0.157, -14.125], [3.159, 8.041, -13.305], [3.153, 5.136, -13.222], [6.032, 2.741, -13.226], [6.326, 5.782, -13.137], [0.632, 7.738, -13.189], [3.147, 2.919, -13.277], [0.0, 0.491, -13.125], [3.136, 0.76, -13.119], [0.043, 8.3, -11.382], [6.289, 5.128, -11.334], [3.157, 8.375, -11.325], [0.012, 10.182, -11.314], [3.142, 0.068, -11.314], [3.143, 5.06, -11.316], [6.262, 3.246, -11.306], [3.119, 3.172, -11.32], [4.734, 7.659, -10.502], [4.706, 5.695, -10.452], [1.587, 5.695, -10.444], [4.732, 0.589, -10.422], [1.562, 0.594, -10.413], [1.61, 7.662, -10.427], [1.528, 2.54, -10.442], [4.716, 2.539, -10.427], [4.73, 8.302, -8.649], [4.714, 5.113, -8.627], [1.573, 5.106, -8.623], [4.72, 10.195, -8.616], [1.572, 10.205, -8.607], [1.565, 3.213, -8.62], [1.577, 8.312, -8.612], [4.707, 3.218, -8.615], [6.29, 5.683, -7.722], [3.145, 5.684, -7.716], [3.148, 0.584, -7.711], [6.288, 0.586, -7.708], [6.29, 7.644, -7.722], [3.158, 7.646, -7.724], [3.138, 2.548, -7.716], [6.284, 2.55, -7.714], [3.146, 0.008, -5.899], [3.148, 8.308, -5.904], [3.145, 5.107, -5.902], [3.144, 3.212, -5.899], [-0.001, 0.008, -5.898], [-0.001, 8.308, -5.902], [-0.001, 5.108, -5.903], [-0.001, 3.213, -5.898], [1.573, 7.647, -4.994], [1.573, 5.681, -4.994], [1.573, 2.55, -4.994], [1.573, 0.584, -4.994], [4.718, 7.647, -4.994], [4.718, 5.681, -4.994], [4.718, 2.55, -4.994], [4.718, 0.584, -4.994], [4.718, 0.012, -3.178], [4.718, 8.314, -3.178], [4.718, 5.109, -3.178], [4.718, 3.217, -3.178], [1.573, 0.012, -3.178], [1.573, 8.314, -3.178], [1.573, 5.109, -3.178], [1.573, 3.217, -3.178], [3.145, 7.647, -2.27], [3.145, 5.681, -2.27], [3.145, 2.55, -2.27], [3.145, 0.584, -2.27], [0.0, 7.647, -2.27], [0.0, 5.681, -2.27], [0.0, 2.55, -2.27], [0.0, 0.584, -2.27], [0.0, 0.012, -0.454], [0.0, 8.314, -0.454], [0.0, 5.109, -0.454], [0.0, 3.217, -0.454], [3.145, 0.012, -0.454], [3.145, 8.314, -0.454], [3.145, 5.109, -0.454], [3.145, 3.217, -0.454], [4.718, 7.647, 0.454], [4.718, 5.681, 0.454], [4.718, 2.55, 0.454], [4.718, 0.584, 0.454], [1.573, 7.647, 0.454], [1.573, 5.681, 0.454], [1.573, 2.55, 0.454], [1.573, 0.584, 0.454], [1.573, 0.012, 2.27], [1.573, 8.314, 2.27], [1.573, 5.109, 2.27], [1.573, 3.217, 2.27], [4.718, 0.012, 2.27], [4.718, 8.314, 2.27], [4.718, 5.109, 2.27], [4.718, 3.217, 2.27], [0.0, 7.647, 3.178], [0.0, 5.681, 3.178], [0.0, 2.55, 3.178], [0.0, 0.584, 3.178], [3.145, 7.647, 3.178], [3.145, 5.681, 3.178], [3.145, 2.55, 3.178], [3.145, 0.584, 3.178], [3.145, 0.012, 4.994], [3.145, 8.314, 4.994], [3.145, 5.109, 4.994], [3.145, 3.217, 4.994], [0.0, 0.012, 4.994], [0.0, 8.314, 4.994], [0.0, 5.109, 4.994], [0.0, 3.217, 4.994], [1.572, 7.652, 5.912], [1.574, 5.69, 5.896], [1.569, 2.551, 5.902], [1.566, 0.587, 5.894], [4.718, 7.647, 5.905], [4.711, 5.687, 5.897], [4.722, 2.554, 5.904], [4.724, 0.592, 5.886], [4.737, 10.21, 7.689], [1.552, 10.203, 7.703], [1.569, 5.12, 7.705], [4.696, 5.112, 7.711], [4.712, 8.315, 7.728], [1.563, 3.223, 7.719], [4.729, 3.219, 7.727], [1.567, 8.307, 7.746], [3.15, 0.6, 8.523], [6.27, 5.694, 8.572], [3.144, 2.559, 8.602], [6.284, 0.587, 8.626], [0.006, 2.52, 8.648], [3.131, 5.693, 8.641], [3.152, 7.632, 8.64], [6.27, 7.674, 8.675], [3.171, 10.18, 10.268], [0.023, 4.99, 10.302], [3.118, 3.295, 10.384], [3.066, 5.181, 10.502], [6.257, 8.44, 10.47], [6.274, 0.143, 10.517], [3.173, 8.292, 10.505], [0.035, 3.108, 10.51], [1.412, 5.771, 11.273], [1.52, 7.684, 11.31], [1.695, 0.544, 11.252], [4.584, 0.766, 11.284], [4.769, 5.372, 11.34], [1.622, 2.554, 11.479], [4.528, 2.804, 11.556], [4.737, 7.843, 11.597], [5.901, 5.903, 12.772], [3.064, 0.791, 12.744], [1.043, 7.779, 14.031], [1.003, 4.228, 14.135], [0.933, 0.968, 14.225], [4.156, 2.665, 14.283], [4.146, 9.391, 14.46], [4.158, 6.028, 14.555], [0.242, 6.043, 15.813], [0.206, 9.38, 15.83], [0.226, 2.647, 15.89], [2.772, 7.748, 15.876], [2.838, 0.964, 15.849], [2.803, 4.283, 15.864], [5.162, 7.726, 17.322], [5.168, 0.925, 17.322], [5.164, 4.322, 17.328], [2.017, 6.016, 17.668], [2.017, 9.441, 17.668], [2.041, 2.622, 17.674], [5.85, 6.028, 19.105], [5.857, 9.423, 19.113], [5.853, 2.618, 19.114], [3.411, 7.723, 19.144], [3.423, 0.924, 19.151], [3.418, 4.331, 19.147], [0.993, 7.722, 20.536], [0.992, 0.93, 20.539], [0.989, 4.318, 20.532], [4.13, 6.022, 20.971], [4.133, 9.424, 20.976], [4.135, 2.625, 20.976], [0.277, 6.005, 22.344], [0.277, 9.434, 22.347], [0.266, 2.622, 22.357], [2.7, 7.723, 22.398], [2.694, 0.936, 22.415], [2.694, 4.313, 22.41], [5.188, 7.718, 23.812], [5.142, 0.924, 23.836], [5.142, 4.323, 23.834], [2.0, 6.019, 24.197], [1.996, 9.427, 24.2], [1.974, 2.625, 24.212], [5.966, 6.036, 25.625], [5.947, 9.386, 25.627], [5.854, 2.627, 25.683]]}}], "notes_on_the_results": {"notes": ["in cells 1 and 2 one or more of the contact's atoms have at least four N neighbours, as in their nitride, which the mixed layer's thickness can miss; the barrier is that of this reacted interface", "the search could add or remove atoms at the chemical potentials given, as if from a reservoir, and the interface energy includes what that gained; had the two crystals been their only source, with pure elements left over or the alloy's proportions shifted, the same cells would give 1.23 J/m², or less if those elements reacted in turn"]}, "run_times": ["structure search with the learned potential PET-MAD, 3 runs (201 to 212 atoms): 745 to 1,324 s each on 16 vCPUs (AMD EPYC, Intel Xeon).", "r²SCAN relaxation in our DFT code, 2 runs (210 to 212 atoms): 645 to 1,152 s each on 16 vCPUs (Intel Xeon).", "r²SCAN single point in our DFT code (210 atoms): 4,482 s on 16 vCPUs (Intel Xeon).", "r²SCAN single point in our DFT code (212 atoms): 456 s on 16 vCPUs (Intel Xeon)."]}